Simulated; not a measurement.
{"formula": "LiHgRhF6", "space_group": "P-31c", "property": "effective masses", "method": {"name": "r²SCAN without spin–orbit coupling or phonons, as the bare bands' conductivity masses, averaged over each edge's carriers at 300 K", "program": "The DFT code and BoltzTraP2 26.3.1"}, "notes": ["A carrier's mass is the harmonic mean over directions.", "The distance to the next band is the least at one k-point, among the states within 0.1 eV of the edge.", "Spin–orbit coupling on its heavy atoms can change the masses markedly.", "Coordinates of k are in the reciprocal axes of the conventional cell.", "The remaining notes are on the crystal's structure and ground state.", "In our tests on compounds of Rh, Ir, Pd, Pt or Au with oxygen or a halogen, the gap in r²SCAN was typically 30 to 50% narrower than HSE06's, which may itself be too wide."], "caution": "Some of these results are doubtful; see the notes after them.", "structure": {"cell": {"a": 5.173, "c": 9.952}, "sites": [["Li", "2c", "1/3", "2/3", 0.25], ["Hg", "2b", 0, 0, 0], ["Rh", "2d", "2/3", "1/3", 0.25], ["F", "12i", 0.0045, 0.3591, 0.64]], "relaxed_in": "r²SCAN", "starting_structure": "a calculated one from the Alexandria database"}, "values": {"electron_mass_mₑ": 2.2, "electron_masses_by_direction_mₑ": {"in the ab plane": 4.2, "along c": 1.1}, "electron_density_of_states_mass_mₑ": 5.2, "effective_density_of_conduction_states_at_300_K_per_cm3": 3e+20, "conduction_bottom_at": "near k = (0.66, −0.31, 0.3)", "distance_to_the_next_conduction_band_eV": 0.4, "hole_mass_mₑ": 9.9, "hole_masses_by_direction_mₑ": {"in the ab plane": 13, "along c": 6.9}, "hole_density_of_states_mass_mₑ": 17, "effective_density_of_valence_states_at_300_K_per_cm3": 1.7e+21, "valence_top_at": "Γ", "distance_to_the_next_valence_band_eV": 0.0}, "ground_state": {"method": "r²SCAN", "program": "dft", "energy_above_hull_meV_per_atom": 0, "magnetic_order": "none"}, "notes_on_the_results": {"notes": ["Two bands meet at the valence top, to within 5 meV.", "HSE06 puts the conduction bottom at Γ, so the electrons' masses may differ from these.", "The gap of these bands, 1.90 eV, is well under HSE06's with spin–orbit coupling, 3.50, but HSE06 can overstate the gaps of such compounds, so either may be the nearer."], "on_the_method": {"known_error": "We have no test on bands as narrow as its holes', whose masses depend strongly on the functional, and whose real carriers often hop as small polarons."}}, "run_times": {"this_property": ["r²SCAN single point with band energies, 2 runs (18 atoms, 48 k-points): 7 s (bands at 1 k-point) and 16 s (bands at 40 k-points) on 4 vCPUs (Intel Xeon).", "r²SCAN single point with band energies, 4 runs (18 atoms, 48 k-points): from 6 s (bands at 119 k-points) to 28 s (bands at 320 k-points) on 16 vCPUs, summing to 63 s.", "BoltzTraP2, band interpolation and Boltzmann transport (18 atoms, 8 bands, 365 irreducible k-points): 7 s on 4 vCPUs (AMD EPYC).", "Together these used 19 vCPU-minutes."]}}